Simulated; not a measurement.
{"formula": "Fe2IrCl8", "space_group": "Cm", "property": "magnetic ground state among collinear orders", "method": {"name": "r²SCAN+U+rVV10 (U = 2.5 eV on Fe)", "program": "dft", "known_error": "On oxides and halides with a U in our tests, it told rightly whether a magnet has a net moment or is an antiferromagnet in 158 of 184, missed measured ordered moments by 0.3 μB on average, and gave an order to 10 of 11 that really have none. Its competing phases and elements may have used any of our builds. Put on one zero, their energies agreed within 0.13 meV per atom in nine of ten, but about one magnetic run in fifty ended in another state."}, "notes": ["The moments are spins alone, and a site's is that within a sphere whose radius is about 0.4 of its atom's shortest bond.", "A label such as Fe1 counts that element's sites, in the structure's order.", "The values with spin–orbit coupling rest on a further run, with no atom moved and the spins started along c. All the others leave it out.", "In our tests on five chlorides and bromides, the gap in r²SCAN with a U was up to 1.5 eV too narrow.", "With a U, an order of the d orbitals can distort a crystal far more than it really does."], "caution": "Some of these results are doubtful; see the notes after them.", "structure": {"cell": {"a": 13.122, "b": 6.914, "c": 5.989, "beta": 90.46}, "sites": [["Fe", "2a", 0, 0, 0], ["Fe", "2a", 0.3192, 0, 0.8604], ["Ir", "2a", 0.1478, 0, 0.4288], ["Cl", "2a", 0.3048, 0, 0.2458], ["Cl", "2a", 0.4803, 0, 0.7603], ["Cl", "2a", 0.8411, 0, 0.0868], ["Cl", "2a", 0.9921, 0, 0.6209], ["Cl", "4b", 0.083, 0.2416, 0.1847], ["Cl", "4b", 0.2155, 0.2324, 0.6705]], "relaxed_in": "r²SCAN+U+rVV10 (U = 2.5 eV on Fe)", "starting_structure": "a calculated one from the Alexandria database"}, "values": {"magnetic_order": "antiferromagnetic", "kind_of_order_is_decided_in_this_method": true, "net_moment_μB_per_formula_unit": 0.0, "site_moments_μB": {"Fe1": [3.82, -3.82], "Fe2": [3.43, -3.43], "Ir": [0.1, -0.1], "Cl4": [0.1, -0.1], "Cl1": [0.03, -0.03], "Cl3": [0.2, -0.2], "Cl2": [0.07, -0.07], "Cl5": [0.11, -0.11], "Cl6": [0.03, -0.03]}, "with_spin_orbit": {"sizes_of_spin_moments_μB": {"Fe": {"from": 3.43, "to": 3.81}, "Cl": {"from": 0.03, "to": 0.2}}}, "without_it_on_the_same_k_points": {"sizes_of_spin_moments_μB": {"Fe": {"from": 3.43, "to": 3.82}, "Cl": {"from": 0.03, "to": 0.2}}}, "list_of_orders": [{"order": "the ground state's order (spins opposed in 1/3 of the Fe1–Fe2 pairs at 4.28 Å and none of the Fe1–Fe1 pairs at 5.99 Å)", "energy_meV_per_magnetic_atom": -3.1}, {"order": "spins opposed in 2/3 of the Fe1–Fe2 pairs at 4.28 Å and none of the Fe1–Fe1 pairs at 5.99 Å", "energy_meV_per_magnetic_atom": -2.8}, {"order": "spins opposed in all of the Fe1–Fe2 pairs at 4.28 Å and none of the Fe1–Fe1 pairs at 5.99 Å", "energy_meV_per_magnetic_atom": -2.0}, {"order": "parallel spins", "energy_meV_per_magnetic_atom": 0}]}, "ground_state": {"method": "r²SCAN+U+rVV10", "program": "dft", "energy_above_hull_meV_per_atom": 108}, "notes_on_the_results": {"notes": ["By their coarse meshes of k-points, the list's energies can be several meV off.", "The crystal's relaxation began in space group C2/m with 11 atoms in the primitive cell, and didn't keep that symmetry.", "Spins are opposed in 1/3 of the Fe1–Fe2 pairs at 4.27 Å and in none of the Fe1–Fe1 pairs at 5.99 Å. The spins form alternating (1 0 −1) layers, 2.7 Å apart.", "This is the lowest state found from 18 collinear starts. The list's distances and energies, per Fe, are from rougher runs with fewer k-points, on the structure relaxed from parallel spins. With the two compared states relaxed and with the full k-points, this state lies 3.1 meV per Fe below parallel spins. The list leaves out further states, from −1.7 up.", "The electrons with a U may settle in several states, and this is the lowest that a search found in this cell. The orbitals with a U have less symmetry than the starting structure, and the atoms were free to follow. A run that starts from free atoms' orbitals, with high parallel spins, ends instead in a metal. That lies 7 meV per atom above the lowest state that a search of the orbitals finds, with both on a starting guess that a learned potential had relaxed and DFT hadn't."]}}